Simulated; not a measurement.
{"material": "amorphous SiO₂/largely crystalline HfO₂ with an oxide layer of 75% Rb and 25% Mg", "family": "dipole layers between amorphous silica and largely crystalline hafnia", "design": {"dopant": "Rb", "codopant": "Mg", "share": 25}, "added_cations_1e14_per_cm2": {"Mg": 1.81, "Rb": 5.44}, "method": "Learned potentials made this structure. NEP89 quenched the two films, and PET-MAD relaxed them, and then, with every mass set to 25 u, melted the middle of the stack at 5000 K, held it at 3200 K for 4.5 ps, cooled it to 1400 K in 9 ps and then to 100 K, and relaxed it. r²SCAN at 500 eV (PAW, Γ point, dipole correction) then relaxed it for up to 12 steps, towards 0.12 eV/Å. Atoms tagged 0 stayed where the potentials put them, and those tagged 2 moved as one body. The undoped stacks' and crystalline oxides' values were calculated beforehand in the DFT code, with the same PAW files. A threshold shift is the vacuum step of a blank, which is the same stack with a layer of HfO₂, less this stack's.", "check_against_measurements": "This method missed its check: for six elements, differences between mean shifts were 0.32 V off, where 0.25 was allowed and predicting no change gives 0.44. That supports a large change's direction, and not its size. The other quantities are unchecked. No measured shift was compared for Rb.", "limits": "There is no silicon channel, gate metal or fixed charge, and the layer was put at the interface by hand. The potentials have no explicit long-range electrostatics. PET-MAD's energies favour large dipoles more than r²SCAN's do, so it probably exaggerates differences between layers. The slab's free faces can set its gap. The melt's height is fixed by an assumed volume for each oxide, which the added thickness mostly repeats.", "note": "This is one small glass. Its step scatters from glass to glass by 0.6 to 1.2 V, depending on the layer, so only the mean of many is a prediction. A state's shares are as the DFT code divides it among the atoms, and another division would give other shares.", "zero_of_the_shifts": "The blank only adds HfO₂ to HfO₂, which should shift nothing, yet its vacuum step lies 0.26 ± 0.05 V from that of the stack with no layer, for an unknown cause. So the zero of these shifts is unsure by about that much, and those from the blank were mostly more negative than the measured ones.", "threshold_shift_of_all_cells_V": {"mean": -1.719, "standard_error": 0.12, "cells": 122, "mean_from_the_stack_with_no_layer": -1.463}, "r2SCAN": {"vacuum_step_hafnia_less_silica_eV": -0.818, "slab_gap_eV": 4.36, "highest_filled_state_shares": {"O": 0.95, "Si": 0.0, "Hf": 0.05, "Rb": 0.0, "Mg": 0.0}, "lowest_empty_state_shares": {"O": 0.54, "Si": 0.06, "Hf": 0.18, "Rb": 0.2, "Mg": 0.02}, "threshold_shift_V": -1.181, "largest_force_left_eV_per_angstrom": 0.043, "dopants": {"Mg": {"effective_coordination_number": 3.88, "oxygen_bond_angstrom": 1.969, "share_of_its_oxygens_on_Si": 0.57, "share_of_its_oxygens_on_Hf": 0.43}, "Rb": {"effective_coordination_number": 5.39, "oxygen_bond_angstrom": 2.97, "share_of_its_oxygens_on_Si": 0.54, "share_of_its_oxygens_on_Hf": 0.5}}, "Si_O_Si_bridges": 45, "oxygens_on_one_Si": 6, "O_O_bonds": 0}, "HSE06_on_that_structure": {"vacuum_step_hafnia_less_silica_eV": -0.949, "slab_gap_eV": 5.309}, "structure_from_the_learned_potentials": {"cell_angstrom": [10.5, 10.5, 29.0], "elements": "O O O O Si O O Si O O O Si O O Si O O Si O O O O O O O O O O Si O Si O Si O O Si O Si O O O O Si O Si O O Si O O Si Si Si O O Si O O O O O Si Si O Si Si O Si Si Si O O O O O O O O O O O Hf Hf O Hf Hf O O O O O O O O O O O O O Hf O Hf O Hf O O O Hf O O O O Hf O O O O O Hf O Hf O Hf Hf Hf Hf Hf Hf Hf Hf O O O Hf Hf O O Hf O O O Hf O Hf Rb Mg Rb O O O O Mg Rb Rb Rb O Rb", "tags": "1011110101001111001100110100100110001000100101010101011100000001010010011121111122212121112221212222221212111222111122121121111121221222222211121111111111111", "positions_angstrom": [[1.388, 2.342, 9.387], [8.316, 8.392, 5.472], [5.188, 3.457, 11.432], [1.774, 0.261, 12.101], [2.812, 0.711, 13.253], [8.424, 4.988, 12.803], [6.318, 6.711, 5.293], [4.839, 1.925, 11.287], [1.421, 1.264, 5.547], [5.997, 0.872, 10.665], [6.534, 1.057, 5.972], [5.37, 5.598, 5.985], [4.298, 9.393, 10.161], [4.259, 5.279, 9.743], [8.535, 8.937, 11.6], [0.605, 2.909, 11.858], [9.181, 1.003, 5.613], [1.27, 0.757, 8.844], [8.107, 9.941, 12.75], [0.007, 0.694, 10.353], [0.269, 9.429, 5.748], [5.67, 9.144, 5.78], [7.988, 7.46, 12.07], [3.083, 7.478, 8.899], [2.613, 5.385, 7.588], [6.649, 5.536, 10.846], [7.86, 4.992, 8.149], [8.038, 2.604, 7.33], [5.115, 5.096, 11.169], [3.978, 0.631, 5.748], [2.709, 4.539, 6.204], [9.161, 5.96, 10.291], [2.895, 8.638, 9.954], [3.137, 3.019, 6.501], [5.168, 0.045, 8.045], [8.206, 8.943, 8.372], [1.647, 9.742, 9.528], [0.126, 0.5, 6.131], [1.202, 4.577, 5.612], [2.591, 0.856, 7.917], [4.237, 1.312, 12.678], [9.595, 8.329, 7.794], [6.825, 8.054, 6.055], [4.447, 5.87, 12.358], [2.78, 1.459, 6.416], [3.84, 1.512, 10.041], [8.992, 4.563, 5.81], [8.059, 5.905, 11.564], [10.44, 6.802, 5.819], [9.754, 1.884, 13.881], [10.389, 5.257, 6.292], [0.934, 9.761, 11.165], [3.793, 6.082, 8.429], [10.179, 8.863, 11.556], [9.533, 3.473, 9.784], [0.613, 2.671, 13.5], [3.939, 5.173, 5.316], [8.042, 10.459, 7.807], [7.034, 8.044, 7.684], [0.086, 0.824, 7.743], [4.993, 6.322, 7.386], [9.786, 8.22, 6.178], [7.77, 4.099, 6.8], [8.09, 9.026, 9.989], [9.235, 4.966, 9.019], [4.872, 0.312, 9.583], [6.305, 4.276, 6.141], [5.329, 0.082, 6.422], [0.136, 2.427, 10.395], [7.97, 1.132, 6.695], [10.423, 5.112, 7.927], [2.104, 8.376, 11.319], [9.465, 8.859, 18.154], [9.646, 3.656, 20.051], [5.662, 7.151, 23.652], [9.82, 5.496, 17.975], [4.495, 1.698, 18.036], [4.966, 3.649, 20.029], [4.561, 0.09, 20.088], [4.409, 5.678, 17.858], [8.424, 1.899, 21.89], [1.704, 8.896, 23.279], [4.29, 0.148, 22.179], [7.256, 5.174, 18.392], [9.538, 3.649, 22.179], [5.588, 5.499, 19.511], [5.702, 5.394, 21.696], [0.236, 9.428, 14.967], [9.817, 7.175, 20.084], [6.972, 10.473, 19.263], [8.104, 7.145, 23.705], [2.852, 0.147, 23.703], [3.175, 5.398, 21.891], [3.194, 9.977, 14.195], [0.411, 7.149, 23.651], [1.597, 3.635, 19.154], [5.662, 3.647, 23.654], [0.454, 8.895, 21.694], [2.852, 3.647, 23.707], [1.704, 5.397, 23.279], [8.103, 0.146, 23.703], [6.956, 8.896, 23.28], [1.732, 6.852, 19.227], [1.704, 1.895, 23.279], [2.664, 7.469, 16.065], [0.452, 5.398, 21.693], [9.756, 0.169, 19.988], [0.46, 8.967, 19.497], [4.438, 7.198, 19.995], [3.175, 1.898, 21.89], [8.426, 8.896, 21.89], [8.424, 5.398, 21.889], [8.331, 7.032, 18.606], [8.225, 3.998, 15.911], [4.385, 8.986, 18.007], [2.547, 0.607, 16.575], [8.103, 3.649, 23.706], [5.702, 1.889, 21.697], [3.232, 7.294, 17.977], [0.452, 1.888, 21.695], [1.954, 9.376, 15.756], [9.893, 1.952, 17.892], [6.955, 1.895, 23.281], [5.875, 8.779, 19.478], [3.241, 0.155, 18.375], [0.552, 5.284, 19.587], [0.478, 2.015, 19.601], [8.606, 3.723, 17.759], [4.289, 3.648, 22.183], [5.763, 1.781, 19.514], [2.852, 7.147, 23.704], [5.703, 8.895, 21.696], [1.774, 9.042, 17.936], [9.54, 0.148, 22.178], [6.955, 5.397, 23.281], [3.175, 8.897, 21.889], [0.412, 3.649, 23.649], [4.29, 7.149, 22.18], [5.662, 0.148, 23.652], [0.411, 0.147, 23.651], [0.488, 4.113, 14.191], [8.538, 0.304, 17.992], [7.026, 7.12, 20.097], [9.54, 7.148, 22.177], [1.607, 5.629, 11.813], [8.955, 3.754, 14.172], [2.537, 3.424, 16.506], [7.331, 2.268, 18.336], [1.738, 0.416, 19.647], [6.894, 8.097, 17.793], [8.18, 0.218, 16.13], [9.173, 0.048, 14.404], [10.288, 6.606, 15.196], [5.251, 8.514, 12.72], [5.616, 0.832, 15.576], [2.033, 1.962, 13.948], [5.922, 5.754, 15.447]]}, "structure_after_r2SCAN": {"cell_angstrom": [10.5, 10.5, 29.0], "elements": "O O O O Si O O Si O O O Si O O Si O O Si O O O O O O O O O O Si O Si O Si O O Si O Si O O O O Si O Si O O Si O O Si Si Si O O Si O O O O O Si Si O Si Si O Si Si Si O O O O O O O O O O O Hf Hf O Hf Hf O O O O O O O O O O O O O Hf O Hf O Hf O O O Hf O O O O Hf O O O O O Hf O Hf O Hf Hf Hf Hf Hf Hf Hf Hf O O O Hf Hf O O Hf O O O Hf O Hf Rb Mg Rb O O O O Mg Rb Rb Rb O Rb", "tags": "1011110101001111001100110100100110001000100101010101011100000001010010011121111122212121112221212222221212111222111122121121111121221222222211121111111111111", "positions_angstrom": [[1.384, 2.353, 9.359], [8.316, 8.392, 5.472], [5.323, 3.54, 11.395], [1.817, 0.374, 11.956], [2.767, 0.886, 13.15], [8.337, 5.002, 12.678], [6.318, 6.711, 5.293], [4.888, 2.028, 11.226], [1.421, 1.264, 5.547], [5.999, 0.91, 10.645], [6.534, 1.057, 5.972], [5.37, 5.598, 5.985], [4.221, 9.505, 10.171], [4.23, 5.282, 9.75], [8.506, 9.0, 11.576], [0.569, 3.035, 11.777], [9.181, 1.003, 5.613], [1.27, 0.757, 8.844], [7.96, 10.039, 12.631], [-0.013, 0.731, 10.327], [0.269, 9.429, 5.748], [5.67, 9.144, 5.78], [8.032, 7.514, 12.086], [3.116, 7.496, 8.92], [2.613, 5.385, 7.588], [6.613, 5.731, 10.749], [7.86, 4.992, 8.149], [8.038, 2.604, 7.33], [5.138, 5.173, 11.143], [3.978, 0.631, 5.748], [2.709, 4.539, 6.204], [9.162, 6.004, 10.251], [2.868, 8.667, 9.953], [3.137, 3.019, 6.501], [5.168, 0.045, 8.045], [8.206, 8.943, 8.372], [1.603, 9.736, 9.499], [0.126, 0.5, 6.131], [1.202, 4.577, 5.612], [2.591, 0.856, 7.917], [4.214, 1.458, 12.602], [9.595, 8.329, 7.794], [6.825, 8.054, 6.055], [4.472, 5.912, 12.363], [2.78, 1.459, 6.416], [3.899, 1.671, 9.955], [8.992, 4.563, 5.81], [8.036, 5.988, 11.492], [10.44, 6.802, 5.819], [9.664, 2.019, 13.747], [10.389, 5.257, 6.292], [0.914, 9.818, 11.149], [3.793, 6.082, 8.429], [10.149, 8.959, 11.582], [9.496, 3.469, 9.733], [0.524, 2.82, 13.413], [3.939, 5.173, 5.316], [8.042, 10.459, 7.807], [7.034, 8.044, 7.684], [0.086, 0.824, 7.743], [4.993, 6.322, 7.386], [9.786, 8.22, 6.178], [7.77, 4.099, 6.8], [8.08, 9.025, 9.974], [9.235, 4.966, 9.019], [4.855, 0.386, 9.564], [6.305, 4.276, 6.141], [5.329, 0.082, 6.422], [0.121, 2.46, 10.35], [7.97, 1.132, 6.695], [10.423, 5.112, 7.927], [2.069, 8.428, 11.32], [9.026, 9.249, 17.888], [9.185, 4.044, 19.751], [5.201, 7.547, 23.364], [9.382, 5.887, 17.685], [4.054, 2.071, 17.749], [4.523, 4.032, 19.738], [4.111, 0.476, 19.801], [3.984, 6.016, 17.6], [7.963, 2.295, 21.602], [1.243, 9.292, 22.991], [3.83, 0.544, 21.891], [6.82, 5.544, 18.117], [9.077, 4.045, 21.891], [5.16, 5.871, 19.236], [5.241, 5.79, 21.408], [-0.04, 9.612, 14.678], [9.366, 7.559, 19.793], [6.514, 10.853, 18.968], [7.642, 7.541, 23.417], [2.391, 0.543, 23.415], [2.714, 5.794, 21.603], [3.082, 10.174, 14.14], [-0.05, 7.545, 23.363], [1.152, 4.029, 18.894], [5.201, 4.043, 23.366], [-0.007, 9.291, 21.406], [2.391, 4.043, 23.418], [1.242, 5.793, 22.99], [7.642, 0.542, 23.415], [6.495, 9.292, 22.992], [1.31, 7.202, 19.008], [1.243, 2.291, 22.991], [2.232, 7.708, 15.849], [-0.009, 5.794, 21.404], [9.298, 0.567, 19.701], [0.007, 9.346, 19.224], [3.999, 7.583, 19.7], [2.714, 2.294, 21.602], [7.965, 9.292, 21.602], [7.962, 5.794, 21.601], [7.881, 7.415, 18.313], [7.88, 4.259, 15.684], [3.937, 9.36, 17.708], [2.041, 0.948, 16.334], [7.642, 4.044, 23.418], [5.241, 2.285, 21.409], [2.812, 7.63, 17.761], [-0.009, 2.284, 21.407], [1.625, 9.641, 15.55], [9.467, 2.336, 17.629], [6.494, 2.291, 22.993], [5.426, 9.165, 19.179], [2.794, 0.524, 18.102], [0.096, 5.679, 19.311], [0.054, 2.405, 19.329], [8.196, 4.085, 17.556], [3.828, 4.044, 21.895], [5.307, 2.162, 19.237], [2.391, 7.543, 23.416], [5.242, 9.291, 21.408], [1.361, 9.361, 17.702], [9.08, 0.544, 21.889], [6.494, 5.793, 22.993], [2.714, 9.293, 21.601], [-0.049, 4.045, 23.36], [3.829, 7.545, 21.892], [5.201, 0.544, 23.364], [-0.05, 0.543, 23.363], [0.363, 4.246, 14.124], [8.118, 0.7, 17.755], [6.588, 7.527, 19.808], [9.079, 7.544, 21.889], [1.652, 5.732, 11.94], [8.826, 3.841, 14.097], [2.276, 3.827, 16.329], [6.891, 2.64, 18.074], [1.279, 0.794, 19.365], [6.44, 8.46, 17.488], [7.836, 0.552, 15.877], [8.925, 0.257, 14.252], [9.887, 6.864, 14.868], [5.255, 8.684, 12.757], [5.311, 1.286, 15.422], [1.98, 2.154, 13.79], [5.56, 5.912, 15.248]]}, "run_times": ["melt and quench of 2 cells with the learned potential PET-MAD, 64 runs (157 atoms): 2,213 to 6,063 s each on 4 vCPUs (AMD EPYC, Intel Xeon).", "r²SCAN relaxation, 122 runs (157 atoms): 121 to 1,077 s each on 16 vCPUs (AMD EPYC, Intel Xeon).", "HSE06 single point, 4 runs (157 atoms): 434 to 821 s each on 16 vCPUs (AMD EPYC, Intel Xeon)."]}